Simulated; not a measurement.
{"formula": "Sb2Se2S", "space_group": "R-3m", "property": "phonon spectrum", "method": {"name": "harmonic phonons by finite displacements in r²SCAN+rVV10", "program": "The DFT code for the forces and phonopy 4.13 for the interpolation, with our own scripts for the force constants and sums", "known_error": "In our tests of r²SCAN on insulators without moments, the highest optical frequency at Γ, without any longitudinal shift, was typically 1.3% from the measured one (91 crystals) and the entropy at 298 K 1.2% (62), with nine in ten within about 6 and 4%, but one soft polar mode was 30% too low."}, "notes": ["The force constants are from frozen waves at 4 distinct wavevectors, on a superlattice that is at least 7 Å across. The softest waves were calculated again with more k-points.", "The band gap in r²SCAN+rVV10 is too small for Born charges, so the LO–TO splitting is left out near Γ, and the top of each band of modes may be too low. So may the highest frequency, and any gap between the bands may be too wide or not be real.", "The sums over the modes are given whether or not the crystal survives to each temperature, and leave out anharmonicity and thermal expansion.", "An instability between the calculated wavevectors could be missed, as could a weak one to a uniform strain.", "The Debye temperature is that of a Debye spectrum with the same mean frequency, and can lie far from the usual one, which rests on the sound waves.", "Wavevectors q are in the reciprocal axes of the conventional cell.", "The values leave out spin–orbit coupling.", "The remaining notes are on the crystal's structure and ground state.", "With spin–orbit coupling a gap in r²SCAN+rVV10 is usually too narrow, so it needn't be nearer the real one than the gap without."], "caution": "Some of these results are doubtful; see the notes after them.", "values": {"has_imaginary_modes": false, "highest_frequency_cm-1": 252, "optical_frequencies_at_gamma_cm-1": [48, 48, 77, 77, 86, 137, 137, 186, 186, 193, 218, 225], "frequencies_at_zone_boundary_cm-1": {"q = (0, 0, 3/2)": [18, 18, 32, 46, 46, 78, 96, 96, 132, 132, 187, 187, 195, 217, 252], "q = (0, 1/2, 1)": [18, 61, 63, 71, 76, 83, 102, 107, 112, 135, 164, 181, 181, 195, 198], "q = (1/2, 0, 1/2)": [27, 57, 63, 72, 72, 73, 105, 106, 120, 132, 159, 181, 182, 195, 196]}, "dispersion_cm-1": {"(ζ, 0, 0)": {"ζ = 0": [0, 0, 0, 48, 48, 77, 77, 86, 137, 137, 186, 186, 193, 218, 225], "ζ = 3/8*": [24, 52, 59, 65, 84, 93, 112, 117, 117, 132, 164, 175, 179, 188, 195], "ζ = 3/4*": [33, 52, 52, 57, 82, 101, 116, 117, 129, 138, 171, 171, 181, 191, 216], "ζ = 9/8*": [24, 34, 49, 50, 60, 78, 99, 112, 131, 134, 181, 181, 190, 208, 238], "ζ = 3/2": [18, 61, 63, 71, 76, 83, 102, 107, 112, 135, 164, 181, 181, 195, 198]}, "(ζ, ζ, 0)": {"ζ = 0": [0, 0, 0, 48, 48, 77, 77, 86, 137, 137, 186, 186, 193, 218, 225], "ζ = 1/6*": [27, 46, 63, 63, 89, 104, 112, 122, 135, 138, 163, 169, 176, 184, 197], "ζ = 1/4*": [42, 46, 75, 75, 97, 112, 114, 117, 129, 130, 157, 167, 173, 178, 181], "ζ = 1/3*": [47, 49, 78, 78, 112, 117, 118, 121, 124, 131, 158, 158, 164, 175, 175], "ζ = 1/2": [18, 61, 63, 71, 76, 83, 102, 107, 112, 135, 164, 181, 181, 195, 198]}, "(0, 0, ζ)": {"ζ = 0": [0, 0, 0, 48, 48, 77, 77, 86, 137, 137, 186, 186, 193, 218, 225], "ζ = 3/8*": [7, 7, 12, 48, 48, 79, 79, 85, 137, 137, 187, 187, 194, 216, 231], "ζ = 3/4*": [13, 13, 22, 47, 47, 82, 86, 86, 135, 135, 187, 187, 194, 215, 241], "ζ = 9/8*": [17, 17, 29, 46, 46, 79, 93, 93, 133, 133, 187, 187, 195, 217, 249], "ζ = 3/2": [18, 18, 32, 46, 46, 78, 96, 96, 132, 132, 187, 187, 195, 217, 252]}}, "density_of_states": {"bin_width_cm-1": 20, "percent_of_modes": [1, 5, 11, 12, 7, 17, 13, 2, 17, 11, 2, 1, 0]}, "mean_frequency_cm-1": 119, "mean_frequency_by_element_cm-1": {"Sb": 93, "Se": 119, "S": 170}, "debye_temperature_of_the_mean_frequency_K": 228, "widest_gap_cm-1": 17, "branch_groups": [{"branches": 10, "range_cm-1": [0, 139], "kinetic_energy_percent": {"Sb": 50, "Se": 47}}, {"branches": 5, "range_cm-1": [156, 252], "kinetic_energy_percent": {"S": 53, "Se": 27, "Sb": 20}}], "zero_point_energy_meV_per_atom": 22.1, "vibrational_free_energy_meV_per_atom": {"50 K": 21, "100 K": 14, "200 K": -13, "298 K": -52, "600 K": -214, "1000 K": -490}, "vibrational_entropy_J_per_K_mol_atoms": {"50 K": 7.3, "100 K": 18.0, "200 K": 33.0, "298 K": 42.5, "600 K": 59.6, "1000 K": 72.3}, "isochoric_heat_capacity_J_per_K_mol_atoms": {"50 K": 11.3, "100 K": 19.3, "200 K": 23.2, "298 K": 24.1, "600 K": 24.7, "1000 K": 24.9}, "isochoric_specific_heat_at_298_K_J_per_g_K": 0.279, "mean_on_site_force_constant_N_per_m": {"Sb": 80, "Se": 75, "S": 57}, "rms_displacement_along_one_axis_at_298_K_Å": null, "rms_displacement_along_one_axis_at_0_K_Å": null, "rms_displacement_by_axis_at_298_K_Å": null}, "structure": {"cell": {"a": 3.984, "c": 28.56}, "sites": [["Sb", "6c", 0, 0, 0.395], ["Se", "6c", 0, 0, 0.2169], ["S", "3a", 0, 0, 0]], "relaxed_in": "r²SCAN+rVV10", "starting_structure": "a calculated one from the Alexandria database"}, "ground_state": {"method": "r²SCAN+rVV10", "program": "dft", "energy_above_hull_meV_per_atom": 24, "magnetic_order": "none"}, "notes_on_the_results": {"notes": ["With so small a gap the electrons are smeared by 0.15 eV, as a metal's are, which can put some of them across it.", "No mode is imaginary at the wavevectors that were calculated. Between them the interpolation dips to 13i cm⁻¹ in a few modes, which is probably its own error. Calculated directly at q = (1/8, 0, 1/8), where it gave 10i, the lowest mode is 24 cm⁻¹.", "The zone's boundary is listed only where a wave doubles the cell. The softest mode there has 68% of its kinetic energy on Sb and 27% on Se, and moves the atoms mostly perpendicular to c. Sb moves furthest.", "The displacements are unsettled and may be far off, and the sums at 50 to 200 K are less sure than the rest, since they rest on the longest waves, which the interpolation makes too soft.", "The dispersion's lines are in the reciprocal axes of the conventional cell, and run from Γ up to the wave that doubles the primitive cell. A point with * is interpolated, which is least sure for the lowest branches, and can make a real mode imaginary. On a superlattice under 10 Å across, a low mode with * can be off by half or more, as one was in our test of HfVGe. Here the interpolation may well make the lowest modes too soft. Without the LO–TO splitting, its longitudinal modes may be too low at ζ = 0, and any interpolated point is less sure.", "The remaining notes are on the crystal's structure and ground state.", "Learned potentials relaxed some other structures of this formula and put them higher, and DFT didn't calculate them, so one may still be lower.", "In r²SCAN+rVV10, a gap as narrow as this crystal's is often half the real one, or less."]}, "run_times": {"this_property": ["r²SCAN+rVV10 single point (5 atoms, 784 k-points): 15 s on 4 vCPUs (AMD EPYC).", "r²SCAN+rVV10 single point, 45 runs: from 13 s (5 atoms, 784 k-points) to 3.1 min (40 atoms, 150 k-points) on 16 vCPUs (AMD EPYC), summing to 46 min.", "phonopy, phonon spectrum and thermal properties from given force constants (5 atoms): 2 s on 4 vCPUs (AMD EPYC).", "phonopy, phonon density of states from given force constants (5 atoms): 2 s on 4 vCPUs (AMD EPYC).", "phonopy, phonon dispersion from given force constants (5 atoms): 2 s on 4 vCPUs (AMD EPYC).", "Together these used 12 vCPU-hours."]}}